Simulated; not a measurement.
{"property": "capture of carriers at a defect's level", "host": "4H-SiC", "formula": "SiC", "space_group": "P6_3mc", "defect": "Cl on a site of C next to Ga on a site of Si", "symbol": "Cl_C–Ga_Si", "level": "(+2/+1)", "lies_on": "the hexagonal site of Si and the quasi-cubic site of C", "series": ["Capture at the levels of Cl_C–Ga_Si in 4H-SiC", "Capture at the (+2/+1) level of Cl_C in 4H-SiC, alone and with a neighbouring defect", "Capture at the (+2/+1) level of Ga_Si in 4H-SiC, alone and with a neighbouring defect"], "method": "Every value is calculated by DFT, and not measured, in our plane-wave PAW DFT code. Each is under its method's name: the screened hybrid HSE06; DD-r²SCAN, which is r²SCAN with a share of 1/ε∞ = 0.151 of unscreened exact exchange; the middle-range hybrid HISS; or plain r²SCAN, whose gap is too narrow. The cell has 160 sites, on r²SCAN's lattice, with a shifted 2×2×2 k-mesh and smooth cutoffs centred on 390 eV (HSE06, DD-r²SCAN, HISS and r²SCAN). Each charge's start came from a search of many sites, shapes and spins in r²SCAN and HSE06, on an earlier build. HSE06 relaxed those starts. To find two states that a downhill path joins, one charge's structure is then given the other charge and relaxed. Each method relaxed both states at those spins, and followed each along the line through the minima, with closed shells kept unpolarised. Lower electronic states were searched for at both minima's structures, and not at the other points. The points take a looser SCF tolerance than the default, which moved a test's energy by under 0.2 meV. Where the carrier leaves its orbital on the defect, the difference of the two curves is extended as a straight line. Levels have Kumagai and Oba's correction (Phys. Rev. B 89, 195205), and count from that method's own band edges. The ions beyond the cell are added, as a second vibration that a point charge displaces, to the relaxation energies, Huang–Rhys factors, light, barriers and cross-sections. Cross-sections follow Alkauskas, Yan and Van de Walle (Phys. Rev. B 90, 075202), on each method's anharmonic curves. All take HSE06's electron–phonon coupling with the bands within 26 meV of the edge, uncorrected for the cell's charge, and a point charge's Sommerfeld factor at HSE06's harmonic mean mass. That analysis is by our own code. There is no spin–orbit coupling, dispersion term, vibrational entropy or narrowing of the gap by vibrations.", "lab_check": {"result": "This kind missed most of the marks that were set before it was compared with measurements. Only its levels passed. The figures are HSE06's, mostly for Si, Ge and GaN, and no gate oxide or silicon nitride was checked.", "levels": "Passed in HSE06 and DD-r²SCAN, and missed in the other two. 55 of 57 were found, and missed by 0.13 eV on average (10% of the gap), and by up to 0.67. DD-r²SCAN's missed by 0.13, HISS's by 0.18 and r²SCAN's by 0.28. Differences within a host missed by 0.14 eV, which is 90% of their mean size, though those over 0.2 eV had the right sign in 93% of pairs. The only three in oxides (Ga₂O₃ and ZnO) were all about 0.4 eV too shallow (34 to 71% of their depth). HSE06's gaps of GaN and AlN are 8% too narrow, and the other hybrids' 5 to 16% too wide. Oxides' gaps may be further off.", "relaxation_energies": "Missed. 20 were too large by 0.17 eV on average (53% of the measured mean), as an offset and not a factor, and the other hybrids' were larger still. In GaN about 0.07 eV of that comes from how the measured ones are defined. Changes within a host were good to 28%, and those over 0.1 eV had the right sign in 96% of pairs. Ten phonon energies were 37% too low, largely as they leave out the ions beyond the cell.", "light": "Missed. All 16 energies were too low, by 0.45 eV on average (17%; DD-r²SCAN's missed by 12% and HISS's by 11%) and by up to 1.3 in ZnO, though changes over 0.2 eV within a host all had the right sign. Ten widths in GaN were within 11% on average, but their order was unreliable.", "cross_sections": "Missed badly. 30 of 44 got a value. The 16 that release under three times their relaxation energy were off by a median factor of 10, and by up to 10⁵. The other 14 were off by a median factor of about 6,000, and by up to 10¹⁰ or more, nearly all too low, as were all 7 at attractive centres.", "barriers": "Missed. The cross-sections' own had a value for only 11, which missed by 0.02 eV on average, or as much as their size. Of the 16 classical barriers on the curves, 8 were under 0.1 eV, and the rest were 0.12 to 2.3 eV. So a high barrier or a small cross-section here doesn't show that the real capture is slow."}, "known_error": "A random sample, of 69 levels of 25 defects, was repeated in HSE06 in a cell about twice as large, at one k-point. In gaps over 2 eV the levels moved by 0.3% of the gap on average, the relaxation energies by 1.5% of their mean and the barriers by 5% of theirs. In narrower gaps those were 1.3%, 7% and 27%, the last mostly in a few cases. Cross-sections typically moved under twofold, but at worst by over 10⁵ (in Ge). By the later, fuller set of those repeats, about one in nine distances between the minima, and one in seven Huang–Rhys factors, moved by 10% or more. Searching 26 crossings in all coordinates changed their barriers by about 20% of their mean, and lowered 5 by over 0.1 eV. In a small cell, VASP's HSE06 repeated 172 sums of the two relaxation energies to 0.3% of their mean in the wider gaps, and to 0.5% in the narrower. In one more it ended in another electronic state, and was 55% higher. A barrier that rests on an extended curve is rough. Searching 61 defects again, with three times the random moves, found a lower state at 7 of their 183 stable charges (4%).", "definitions": "Q is the mass-weighted distance along the straight line from the higher charge's minimum (x = 0) to the lower's (x = 1). A charge's relaxation energy is its energy at the other's structure above its own minimum. Its phonon energy is from the cell's curvature along Q about that minimum, and its Huang–Rhys factor counts the phonons in its relaxation. A barrier on the curves is the least classical energy at which the two states meet, with the carrier at its band's edge. Tunnelling or a crossing off the line can make a real activation energy far lower, and a repulsive centre's field adds to it. Marcus's is (released − λ)²/4λ, for the mean relaxation energy λ, where the two are within twofold. A capture is inverted if it releases more than the final charge's relaxation energy. Light's energies are vertical ones, between the level and that band's edge. They're given where they lie in the gap and both charges keep the carrier on the defect, and don't show that it glows. A width is at half height, for a Gaussian. It takes one vibration along the line for all those in the cell, and so is narrower than they would give wherever soft and stiff ones both take part. A cross-section is for direct capture by many phonons alone, into one final structure, and is the coefficient over √(3kT/m), with the density-of-states mass. It leaves out capture through excited or hydrogen-like states, other vibrations, Auger capture and light, so a real one can be far larger. The carrier is taken to be in its band, though many oxides trap holes by themselves. A host's atom between the sites, with an empty site beside it, has sometimes just swung aside by about 1 Å, with its bonds whole. A small v is a vacancy.", "notes_with_values_in_HSE06_unless_they_name_another_method": ["Some of these results are doubtful; see the notes after them."], "band_gap_eV": {"HSE06": 3.14, "DD-r²SCAN": 3.5, "HISS": 3.68, "r²SCAN": 2.61}, "level_above_valence_band_eV": {"HSE06": 2.25, "DD-r²SCAN": 2.35, "HISS": 2.62, "r²SCAN": 1.78}, "distance_between_the_minima_u½Å": {"HSE06": 1.54, "DD-r²SCAN": 1.63, "HISS": 1.65, "r²SCAN": 1.53}, "longest_move_of_an_atom_Å": {"HSE06": 0.26, "DD-r²SCAN": 0.27, "HISS": 0.28, "r²SCAN": 0.25}, "part_of_each_relaxation_energy_from_ions_beyond_the_cell_eV": 0.09, "states": [{"charge": 2, "net_spin_μB": 0, "structure_in_HSE06": "One Cl lies on a 4-fold site of C, with 3 Si at 2.25 to 2.32 Å and 1 Ga at 2.37 Å. One Ga lies 0.40 Å from a 4-fold site of Si, with 3 C at 1.93 Å and 1 Cl at 2.37 Å. Those two atoms are 2.37 Å apart.", "relaxation_energy_eV": {"HSE06": 0.65, "DD-r²SCAN": 0.74, "HISS": 0.78, "r²SCAN": 0.64}, "phonon_energy_meV": {"HSE06": 46, "DD-r²SCAN": 48, "HISS": 49, "r²SCAN": 47}, "Huang_Rhys_factor": {"HSE06": 13.0, "DD-r²SCAN": 14.0, "HISS": 15.0, "r²SCAN": 13.0}}, {"charge": 1, "net_spin_μB": 1, "structure_in_HSE06": "One Cl lies on a 4-fold site of C, with 3 Si at 2.21 to 2.49 Å and 1 Ga at 2.35 Å. One Ga lies 0.37 Å from a 4-fold site of Si, with 3 C at 1.93 to 1.94 Å and 1 Cl at 2.35 Å. Those two atoms are 2.35 Å apart.", "relaxation_energy_eV": {"HSE06": 0.33, "DD-r²SCAN": 0.44, "HISS": 0.45, "r²SCAN": 0.34}, "phonon_energy_meV": {"HSE06": 39, "DD-r²SCAN": 43, "HISS": 44, "r²SCAN": 39}, "Huang_Rhys_factor": {"HSE06": 6.8, "DD-r²SCAN": 9.0, "HISS": 9.0, "r²SCAN": 7.1}}], "electron_capture": {"reaction": "Cl_C–Ga_Si(+2) + e⁻ → Cl_C–Ga_Si(+1)", "centre": "attractive", "energy_released_eV": {"HSE06": 0.89, "DD-r²SCAN": 1.15, "HISS": 1.06, "r²SCAN": 0.83}, "barrier_on_the_curves_eV": {"HSE06": "not found, as the level stops moving", "DD-r²SCAN": "not found, as the level stops moving", "HISS": "not found, as the level stops moving", "r²SCAN": "not found, as the level stops moving"}, "Marcus's_barrier_eV": {"HSE06": 0.08, "DD-r²SCAN": 0.13, "HISS": 0.08, "r²SCAN": 0.06}, "emitted_light_eV": {"HSE06": 0.56, "DD-r²SCAN": 0.71, "HISS": 0.61, "r²SCAN": 0.49}, "its_width_at_0_K_eV": {"HSE06": 0.26, "DD-r²SCAN": 0.27, "HISS": 0.27, "r²SCAN": 0.27}, "absorbed_light_that_frees_the_carrier_eV": {"HSE06": 1.53, "DD-r²SCAN": 1.89, "HISS": 1.84, "r²SCAN": 1.46}, "no_cross_section": "The curves give none."}, "hole_capture": {"reaction": "Cl_C–Ga_Si(+1) + h⁺ → Cl_C–Ga_Si(+2)", "centre": "repulsive", "energy_released_eV": {"HSE06": 2.25, "DD-r²SCAN": 2.35, "HISS": 2.62, "r²SCAN": 1.78}, "barrier_rests_on_an_extended_curve_in": "HSE06, DD-r²SCAN and HISS", "Marcus's_barrier_eV": {"HSE06": 1.61, "DD-r²SCAN": 1.3, "HISS": 1.63, "r²SCAN": 0.86}, "emitted_light_eV": {"HSE06": 1.61, "DD-r²SCAN": 1.61, "HISS": 1.84, "r²SCAN": 1.14}, "its_width_at_0_K_eV": {"HSE06": 0.45, "DD-r²SCAN": 0.47, "HISS": 0.48, "r²SCAN": 0.45}, "absorbed_light_that_frees_the_carrier_eV": {"HSE06": 2.58, "DD-r²SCAN": 2.79, "HISS": 3.08, "r²SCAN": 2.12}, "doubts_on_the_cross_section": "In HSE06 the capture releases over three times its relaxation energy, where one vibration gives far too little, and other routes usually take over.", "direct_multiphonon_cross_section_at_300_K_cm²": {"HSE06": "under 1e-24", "DD-r²SCAN": "under 1e-24", "HISS": "under 1e-24", "r²SCAN": 2.8e-23}, "in_HSE06": {"coupling_eV_per_u½Å": 0.0052, "coupling_taken_at": "Cl_C–Ga_Si(+2)", "Sommerfeld_factor_at_300_K": 0.0028}}, "agreement_between_methods": {"the_level_lies": {"in the gap's upper half": "HSE06, DD-r²SCAN, HISS and r²SCAN"}, "the_electron's_capture_is": {"inverted": "HSE06, DD-r²SCAN, HISS and r²SCAN"}, "the_hole's_capture_is": {"inverted": "HSE06, DD-r²SCAN, HISS and r²SCAN"}, "range_of_λ_among_the_hybrids_as_percent_of_its_mean": 23}, "atoms_in_HSE06": {"orbital_that_takes_the_carrier": "By Löwdin's projections at x = 0.5 and one k-point, which can make like atoms differ, it has 32% on Si1 (mostly p), and 16% on the half of the atoms that is furthest from the defect.", "bonds_and_near_distances_that_change_most_Å_from_+2_to_+1": ["Si1–Cl1 2.247 → 2.494", "Si5–Si1 2.830 → 2.599", "Si6–Si1 2.838 → 2.610", "Si3–Cl1 2.320 → 2.251", "Si2–Cl1 2.247 → 2.209", "Si4–C4 1.909 → 1.881"], "columns": "atom | place at x = 0, in Å from the defect's middle | move to x = 1, in Å | moments at x = 0 and 1, in μB | Bader charges likewise", "nearest_atoms": ["Cl1 | 0.00 -1.11 -0.42 | 0.00 -0.02 0.01 | 0.00 0.03 | -0.89 -0.87", "C1 | 1.66 1.68 -0.40 | -0.01 0.00 0.00 | 0.00 0.00 | -2.60 -2.61", "C2 | -1.65 1.68 -0.40 | 0.00 0.00 0.00 | 0.00 0.00 | -2.60 -2.61", "C3 | 0.00 0.73 2.31 | 0.00 0.00 0.00 | 0.00 0.00 | -2.60 -2.60", "Si1 | 1.84 -2.10 0.40 | 0.21 -0.12 0.08 | 0.00 0.28 | 2.84 2.44", "Si2 | -1.84 -2.11 0.40 | 0.02 0.02 -0.02 | 0.00 0.01 | 2.84 2.84", "Si3 | 0.00 -1.04 -2.74 | -0.01 0.00 0.08 | 0.00 0.01 | 2.85 2.86", "C4 | 3.11 -1.04 -0.35 | 0.02 0.03 -0.02 | 0.00 0.04 | -2.85 -2.91", "Si4 | 3.10 0.76 0.29 | 0.00 0.00 -0.01 | 0.00 0.01 | 2.87 2.88", "Si5 | 3.10 -4.63 0.29 | -0.01 0.03 0.00 | 0.00 0.07 | 2.85 2.83", "Si6 | 4.67 -1.94 0.29 | -0.03 -0.01 0.00 | 0.00 0.07 | 2.85 2.83"]}, "curves_in_HSE06": {"columns": "x | Q in u½Å | the cell's energy in eV above its own minimum, of Cl_C–Ga_Si(+2) | of Cl_C–Ga_Si(+1). Brackets mark a point that the curve leaves out, as one charge's electrons are changing their state there or before it, and a dash one that wasn't obtained.", "points": ["-1.74 | -2.69 | 2.652 | (2.892)", "-1.35 | -2.09 | 1.441 | 1.719", "-0.94 | -1.45 | 0.634 | 0.937", "-0.49 | -0.75 | 0.158 | 0.466", "0.00 | 0.00 | 0.000 | 0.238", "0.25 | 0.39 | 0.037 | 0.162", "0.50 | 0.77 | 0.145 | 0.085", "0.75 | 1.16 | 0.319 | 0.024", "1.00 | 1.54 | 0.557 | 0.000", "1.62 | 2.50 | 1.416 | 0.201", "2.04 | 3.15 | 2.239 | 0.628", "2.50 | 3.86 | (3.375) | 1.418", "2.96 | 4.58 | (4.826) | 2.614"]}, "host_crystal": {"primitive_cell_Å": ["3.0779 0.0000 0.0000", "-1.5390 2.6655 0.0000", "0.0000 0.0000 10.0772"], "supercell_matrix": [[0, 4, 0], [2, -1, -1], [-5, -2, 0]], "nearest_image_Å": 12.3, "means_over_directions_in_r²SCAN": {"optical_permittivity": 6.64, "static_permittivity": 10.0, "mean_longitudinal_optical_phonon_meV": 121}, "masses_of_one_band_and_valley_in_HSE06": {"electron": {"density_of_states": 0.35, "harmonic_mean": 0.34}, "hole": {"density_of_states": 1.6, "harmonic_mean": 0.68}}}, "notes_on_the_results": {"notes_with_values_in_HSE06_unless_they_name_another_method": ["When the lowest Cl_C–Ga_Si(+1) was given a hole, it relaxed to a state 0.09 eV above the lowest Cl_C–Ga_Si(+2), which lies on the hexagonal site of Si and the quasi-cubic site of C.", "In HSE06, DD-r²SCAN, HISS and r²SCAN the level stops moving along the line before it reaches the conduction band. An excited state, which an extended curve may follow, or other motions could still take it there, so this doesn't show that electrons are captured slowly.", "In HSE06, DD-r²SCAN, HISS and r²SCAN the carrier moves to other atoms on the way to the conduction band, and the curves follow it. Its first orbital might still reach the band."]}, "run_times": ["HSE06 relaxation and search for lower electronic states in our DFT code, 4 runs (160 atoms): 24 to 29 s each on one H100.", "HSE06 in our DFT code: both charges' relaxations, the points of both curves, and the searches for lower electronic states (160 atoms): 200 s on one H100.", "HSE06 relaxation of the perfect supercell, and band edges in the primitive cell, in our DFT code (160 atoms): 12 s on one H200.", "HSE06 electron–phonon couplings with the band edges in our DFT code (160 atoms): 113 s on one H100.", "DD-r²SCAN in our DFT code: both charges' relaxations, the points of both curves, and the searches for lower electronic states (160 atoms): 225 s on one H100.", "DD-r²SCAN relaxation of the perfect supercell, and band edges in the primitive cell, in our DFT code (160 atoms): 15 s on one H100.", "HISS in our DFT code: both charges' relaxations, the points of both curves, and the searches for lower electronic states (160 atoms): 204 s on one H100.", "HISS relaxation of the perfect supercell, and band edges in the primitive cell, in our DFT code (160 atoms): 33 s on one H200.", "r²SCAN in our DFT code: both charges' relaxations, the points of both curves, and the searches for lower electronic states (160 atoms): 949 s on 32 vCPUs (AMD EPYC 9755).", "r²SCAN relaxation of the perfect supercell, and band edges in the primitive cell, in our DFT code (160 atoms): 17 s on 32 vCPUs (AMD EPYC)."]}